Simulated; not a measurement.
{"formula": "Sc3Fe2Si3", "space_group": "Cmcm", "property": "plasma frequency and Fermi velocity", "method": {"name": "r²SCAN", "program": "The DFT code and BoltzTraP2 26.3.1", "known_error": "In our tests on 28 metals, its plasma frequencies missed the measured ones by 13% in the median and were mostly too high, most of all in the magnets Fe and FeSn, at 1.7 and 2.6 times the measured."}, "notes": ["BoltzTraP2 interpolated the bands from 380 irreducible k-points. The sums over the Fermi surface are at 300 K, without spin–orbit coupling. The plasma frequency is Drude's, unscreened. All electrons are taken to have one mean free path λ, which isn't calculated. Correlations that make electrons heavier are left out.", "These are the figures of the magnetic order that is given, and can change much with that order.", "The remaining notes are on the crystal's structure and ground state.", "r²SCAN puts the magnetic metals Cr, Fe and Co too low in energy beside many of their compounds, so one that has been made can seem unstable, most of all where that element is among its competing phases.", "r²SCAN can give a metal moments that are too large, or that the real one lacks, and can choose the wrong order."], "structure": {"cell": {"a": 3.964, "b": 9.935, "c": 13.013}, "sites": [["Sc", "4c", 0, 0.1347, 0.25], ["Sc", "8f", 0, 0.417, 0.1129], ["Fe", "8f", 0, 0.2849, 0.583], ["Si", "4c", 0, 0.8297, 0.25], ["Si", "8f", 0, 0.1137, 0.0403]], "relaxed_in": "r²SCAN", "starting_structure": "a calculated one from the Materials Project"}, "values": {"plasma_frequency_eV": 1.92, "rms_fermi_velocity_1e5_m_per_s": 2.55, "resistivity_times_mean_free_path_1e-16_ohm_m2": 34.7, "lowest_plasma_frequency_eV": 0.82, "highest_plasma_frequency_eV": 2.74, "resistivity_times_mean_free_path_along_best_axis_1e-16_ohm_m2": 17.8, "resistivity_times_mean_free_path_along_worst_axis_1e-16_ohm_m2": 173}, "ground_state": {"method": "r²SCAN", "program": "dft", "energy_above_hull_meV_per_atom": 4, "magnetic_order": "antiferromagnetic"}, "notes_on_the_results": {"notes": ["The plasma frequency is 2.74 eV along a, 1.70 along b and 0.82 along c, with a root mean square of 1.92.", "The resistivity times λ is 17.8 × 10⁻¹⁶ Ω m² along a, 41.2 along b and 173 along c, with a harmonic mean of 34.7."]}, "run_times": {"this_property": ["r²SCAN single point with band energies, 5 runs (16 atoms, 480 k-points, spin-polarised): from 62 s (bands at 176 k-points) to 1.9 min (bands at 320 k-points) on 16 vCPUs (AMD EPYC), summing to 7.5 min.", "BoltzTraP2, band interpolation and Boltzmann transport, 3 runs (16 atoms, 20 bands): from 6 s (60 irreducible k-points) to 8 s (380 irreducible k-points) on 4 vCPUs (AMD EPYC), summing to 20 s.", "Together these used 2.0 vCPU-hours."]}}